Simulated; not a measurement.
{"formula": "K4TlAt5", "space_group": "I4/mmm", "property": "electric field gradients and quadrupole couplings", "method": {"name": "r²SCAN+rVV10", "program": "dft", "known_error": "In our tests on 74 crystals, 83 quadrupole couplings of various elements lay typically 10% from the measured ones, and within 25% four times in five, though small ones can be far off."}, "notes": ["The gradients are for atoms at rest. Vzz is the tensor's principal value of largest size. A coupling is the size of eQVzz/h, for the isotope's tabulated quadrupole moment Q (Stone, IAEA, INDC(NDS)-0833, 2021). A site's number counts its element's sites in the structure's order.", "Spin–orbit coupling is left out, which can move the gradients at and beside Tl and At. In our tests it moved some heavy elements' by next to nothing, and Bi's in Bi₂Se₃ by over half.", "The remaining notes are on the crystal's structure and ground state.", "Nearly all the compounds of At from which the hull is built are copies of like elements' compounds, so a missing competing phase is likelier than usual.", "Spin–orbit coupling, left out unless a result names it, is strong in At. In our r²SCAN tests it raised four astatides' formation energies by 0.2 eV per At atom, lowered KAtF₄'s by as much, and narrowed the astatides' gaps by up to 0.9 eV.", "The gap in r²SCAN+rVV10 is typically 20 to 30% too narrow, by our tests.", "With spin–orbit coupling a gap in r²SCAN+rVV10 is usually too narrow, so it needn't be nearer the real one than the gap without."], "values": {"sites": {"K1": {"Vzz_1e21_V_per_m2": 0.086, "asymmetry": 0.0, "Vzz_axis": "along c (towards a neighbouring At)", "isotope": "39K", "quadrupole_coupling_size_MHz": 0.126, "highest_NQR_line_MHz": 0.063}, "K2": {"Vzz_1e21_V_per_m2": 0.028, "asymmetry": 0.0, "Vzz_axis": "along c (towards a neighbouring At)", "isotope": "39K", "quadrupole_coupling_size_MHz": 0.041, "highest_NQR_line_MHz": 0.021}, "Tl": {"Vzz_1e21_V_per_m2": -0.058, "asymmetry": 0.0}, "At1": {"Vzz_1e21_V_per_m2": -20.6, "asymmetry": 0.0}, "At2": {"Vzz_1e21_V_per_m2": 10.0, "asymmetry": 0.0}, "At3": {"Vzz_1e21_V_per_m2": 0.4, "asymmetry": 0.0}}}, "structure": {"cell": {"a": 5.055, "c": 35.803}, "sites": [["K", "4e", 0, 0, 0.1999], ["K", "4e", 0, 0, 0.4006], ["Tl", "2a", 0, 0, 0], ["At", "2b", 0, 0, 0.5], ["At", "4e", 0, 0, 0.0994], ["At", "4e", 0, 0, 0.3002]], "relaxed_in": "r²SCAN+rVV10", "starting_structure": "a guess, made by putting other elements into another crystal's structure, with its cell estimated from like compounds, by learned potentials and a fit to DFT's volumes"}, "ground_state": {"method": "r²SCAN+rVV10", "program": "dft", "energy_above_hull_meV_per_atom": 4, "magnetic_order": "none"}, "notes_on_the_results": {"notes": ["We haven't compared a gradient at Tl, At1, At2 and At3 with measurement, so the known error doesn't cover it."]}, "run_times": {"this_property": ["r²SCAN+rVV10 single point with electric field gradients (10 atoms, 128 k-points): 51 s on 4 vCPUs (Intel Xeon)."]}}